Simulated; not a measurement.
{"formula": "BiMn2O5", "space_group": "Pbam", "property": "the electronic and static permittivities, Born charges and optical vibrations at Γ", "method": {"name": "the dielectric response, starting from the crystal as relaxed in r²SCAN+rVV10", "program": "our DFT code", "run_in": "r²SCAN+rVV10, with HSE06's ε∞", "by_quantity": ["birefringence: HSE06, on the structure from r²SCAN+rVV10, of the electrons alone, at long wavelengths; in size", "electronic permittivity: HSE06, on the structure from r²SCAN+rVV10", "refractive index: HSE06, on the structure from r²SCAN+rVV10, of the electrons alone, at long wavelengths"], "in_general": "Perturbation theory gives the electronic permittivity and, except in most magnets, the Born charges. Where it can't take the ground state's functional, another stands in. Harmonic vibrations give the ions' part. Against measurements, r²SCAN's electronic permittivity was typically 5% off (HSE06's 2%), at worst 31% high or 66% low, and the top frequency 3%. Across 120 crystals, r²SCAN's static permittivity was typically 4% off below 20, and 21% above. Our DFT code gives the electrons' response and force constants. A repeat uses VASP. Our own scripts take slopes where runs give only forces or Berry phases, impose symmetry and sum rules, find the modes, and apply Gonze and Lee's formulas."}, "caution": "Some of these results are doubtful; see the notes after them.", "values": {"electronic_permittivity": "6.38 (in HSE06, on the structure from r²SCAN+rVV10)", "static_permittivity": 25.1, "refractive_index": "2.525 (in HSE06, on the structure from r²SCAN+rVV10)", "birefringence": "0.261 (in HSE06, on the structure from r²SCAN+rVV10)", "lowest_optical_vibration_at_Γ_in_cm⁻¹": "73 (in r²SCAN+rVV10)", "highest_vibration_at_Γ_without_the_longitudinal_shift_in_cm⁻¹": "684 (in r²SCAN+rVV10)", "highest_vibration_at_Γ_with_the_longitudinal_shift_in_cm⁻¹": 721}, "structure": {"cell": {"a": 7.476, "b": 8.542, "c": 5.719}, "sites": [["Bi", "4g", 0.1541, 0.3329, 0], ["Mn", "4e", 0, 0, 0.2598], ["Mn", "4h", 0.0941, 0.6492, 0.5], ["O", "4f", 0, 0.5, 0.2847], ["O", "4g", 0.1555, 0.0544, 0], ["O", "4h", 0.1462, 0.0724, 0.5], ["O", "8i", 0.1111, 0.7996, 0.254]], "relaxed_in": "r²SCAN+rVV10", "starting_structure": "a measured one from the Crystallography Open Database"}, "notes_on_the_results": {"notes": ["Our DFT code calculated the vibrations at Γ and the Born charges in r²SCAN+rVV10, from the forces and the Berry phases with atoms moved, for the relaxed crystal, in its magnetic order and averaged over that order's domains. Perturbation theory here doesn't take that functional with spin, so the electronic permittivity is HSE06's, on the same structure. The field's k-mesh was a little too coarse. So the response is corrected by half of the change that PBEsol+U shows from that mesh to a converged one, since HSE06's electronic permittivity changed by about that share in our tests. Uncorrected, its mean is 6.27. In our tests HSE06's electronic permittivity was 5% below the measured one in MnO, and 7 to 25% below PBEsol+U's in four oxides.", "Electronic permittivity ε∞, with the ions held: 5.54 along a, 6.75 along b and 6.84 along c, with a mean of 6.38. Well below the gap and above the vibrations, the mean gives a refractive index of 2.525, and the birefringence is 0.261.", "Born charges in e, as means over directions, with their range over an element's sites: Bi +5.11, Mn +3.47 to +4.38, O −2.77 to −2.24.", "Static permittivity, with the ions free and the cell held: 24.8 along a, 29.5 along b and 21.1 along c, with a mean of 25.1. Of the 18.8 that the ions add to the mean, 3.20 comes from the vibration at 104 cm⁻¹ (kinetic energy 48% Bi, 31% Mn and 20% O), 2.43 from that at 82 cm⁻¹ (75% Bi and 17% Mn) and 2.17 from that at 409 cm⁻¹ (71% O and 29% Mn). The lowest vibration that adds 0.1 or more is at 73 cm⁻¹ (66% Bi, 17% O and 17% Mn), and adds 1.16. The polar vibrations' mean frequency, weighted by what each adds and taken over inverse squares, is 130 cm⁻¹.", "Optical vibrations at Γ, without the longitudinal shift, run from 73 to 684 cm⁻¹, and number 93. The lowest one's kinetic energy is 66% Bi, 17% O and 17% Mn, and the highest one's 94% O. With the field that a long polar wave brings, the highest frequency in any direction is 721 cm⁻¹, and that vibration's kinetic energy is 75% O and 24% Mn.", "For comparison, the crystal was relaxed again and calculated wholly in PBEsol, with a U of 3.9 eV on Mn, without dispersion forces. Its volume there is 1.8% larger. That gives a mean electronic permittivity of 7.78 and a static one of 25.0, with the lowest vibration at 67 cm⁻¹."], "on_the_method": {"caveats": ["Our DFT code calculated the vibrations at Γ and the Born charges in r²SCAN+rVV10, from the forces and the Berry phases with atoms moved, for the relaxed crystal, in its magnetic order and averaged over that order's domains. Perturbation theory here doesn't take that functional with spin, so the electronic permittivity is HSE06's, on the same structure. The field's k-mesh was a little too coarse. So the response is corrected by half of the change that PBEsol+U shows from that mesh to a converged one, since HSE06's electronic permittivity changed by about that share in our tests. Uncorrected, its mean is 6.27. In our tests HSE06's electronic permittivity was 5% below the measured one in MnO, and 7 to 25% below PBEsol+U's in four oxides."]}}, "run_times": {"this_calculation": ["Our DFT code, r²SCAN+rVV10 finite-difference Γ-point phonons with their ground state (64 atoms, 24 k-points, spin-polarised): 4.1 h on 16 vCPUs (AMD EPYC).", "Our DFT code, r²SCAN+rVV10 single point with Berry-phase polarisation, 57 runs (64 atoms, 36 k-points, spin-polarised): 6.2 to 28 min each on 16 vCPUs, summing to 14 h.", "Our DFT code, HSE06 single point (64 atoms, 8 k-points, spin-polarised): 2.2 min on 16 vCPUs (AMD EPYC).", "Our DFT code, HSE06 DFPT permittivity and Born charges with their ground state (64 atoms, 8 k-points, spin-polarised): 2.3 h on 32 vCPUs (AMD EPYC).", "Our DFT code, PBEsol+U single point, 4 runs (64 atoms, spin-polarised): from 19 s (16 k-points) to 48 s (75 k-points) on 16 vCPUs, summing to 2.1 min.", "Our DFT code, PBEsol+U search for the lowest filling of the orbitals (64 atoms, 4 k-points, spin-polarised, light settings): 97 s on 4 vCPUs (Intel Xeon).", "Our DFT code, PBEsol+U single point with band energies, 6 runs (64 atoms, 75 k-points, spin-polarised): from 88 s (bands at 26 k-points) to 3.4 min (bands at 59 k-points) on 16 vCPUs, summing to 14 min.", "Our DFT code, PBEsol+U DFPT permittivity and Born charges with their ground state (64 atoms, 8 k-points, spin-polarised): 25 min on 16 vCPUs (Intel Xeon).", "Our DFT code, PBEsol+U DFPT permittivity and Born charges with their ground state (64 atoms, 24 k-points, 192-point k-mesh for the field's response in a reduced basis, spin-polarised): 23 min on 32 vCPUs (AMD EPYC).", "Our DFT code, PBEsol+U relaxation (64 atoms, 16 k-points, spin-polarised, 7 steps): 34 s on 16 vCPUs (AMD EPYC).", "Our DFT code, PBEsol+U DFPT Γ-point phonons, permittivity and Born charges with their ground state (64 atoms, 24 k-points, 192-point k-mesh for the field's response in a reduced basis, spin-polarised): 3.9 h on 32 vCPUs (AMD EPYC).", "Together these used 510 vCPU-hours."]}}